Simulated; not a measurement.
{"formula": "Ca2MgPt4Si3", "space_group": "P-4m2", "property": "relaxed structure and formation energy", "method": {"name": "r²SCAN", "program": "our DFT code", "known_error": "On alloys and other crystals with few anions or none in our tests, it missed measured formation enthalpies by 0.05 eV per atom and volumes by 1.5% on average. Its competing phases and elements may have used any of our builds. Put on one zero, their energies agreed within 0.13 meV per atom in nine of ten, but about one magnetic run in fifty ended in another state."}, "notes": ["A learned potential took the relaxation's first steps, and DFT finished it. No distortion of lower symmetry was looked for, except any that an order of spins or orbitals brings, so the crystal may be unstable against one.", "The values with spin–orbit coupling rest on a further run, with no atom moved. All the others leave it out. In our tests on six compounds, our DFT code and VASP differed by 0.01 eV per atom on average in the coupling's effect on the formation energy.", "The hull is built from a list of measured and predicted phases of these elements, in the same method. Most of those were relaxed by a learned potential and then loosely by DFT, which in a few left the potential's cell as it was.", "In our tests the cohesive energies of 22 transition metals missed by 0.4 eV per atom on average, and a compound carries its elements' errors in proportion.", "The states at the Fermi level are averaged over about 0.1 eV.", "A label such as Pt1 counts that element's sites, in the structure's order.", "The formation energy is relative to fcc Ca, hcp Mg, fcc Pt and diamond Si.", "Our list of phases has no other structure of this formula, so none was compared."], "values": {"formation_energy_eV_per_atom": -0.999, "energy_above_hull_meV_per_atom": 11, "cohesive_energy_eV_per_atom": 5.26, "band_gap_eV": 0.0, "states_at_fermi_level_per_eV_per_atom": 0.49, "unenhanced_sommerfeld_coefficient_mJ_per_K2_per_mol_of_atoms": 1.16, "density_g_per_cm3": 8.97, "volume_Å3_per_atom": 17.95, "magnetic_order": "none", "formation_energy_with_spin_orbit_eV_per_atom": -0.98, "band_gap_with_spin_orbit_eV": 0.0, "states_at_fermi_level_with_spin_orbit_per_eV_per_atom": 0.48, "dimensions_of_bonding": 3, "is_polar": false, "nearest_neighbours_Å": {"Pt–Si": 2.36, "Mg–Pt": 2.55, "Ca–Pt": 3.17}, "neighbours": {"Ca": "8 Pt (4 at 3.17 and 4 at 3.27 Å), 6 Si (4 at 3.21 and 2 at 3.34 Å) and 2 Mg at 3.34 Å [1 more Si at 3.81 Å]", "Mg": "4 Pt at 2.55 Å, 4 Si at 2.96 Å and 4 Ca at 3.34 Å [distorted cuboctahedron]", "Pt1 and Pt2": "4 Si at 2.46 Å, 4 Pt at 2.96 Å and 4 Ca at 3.27 Å", "Pt3": "3 Si (1 at 2.36 and 2 at 2.55 Å), 2 Mg at 2.55 Å and 4 Ca at 3.17 Å", "Si1": "4 Pt at 2.55 Å, 4 Mg at 2.96 Å and 4 Ca at 3.34 Å [distorted cuboctahedron]", "Si2": "5 Pt (1 at 2.36 and 4 at 2.46 Å) and 4 Ca at 3.21 Å [1 more Ca at 3.81 Å]"}, "shortest_distances_of_other_pairs_Å": {"Si–Si": 3.93}, "lowest_mixture_of_other_formulas": [{"formula": "CaPt2Si2", "space_group": "P4/nmm", "share_of_atoms": 0.5, "formation_energy_eV_per_atom": -1.013, "structure_is_by_analogy": true}, {"formula": "CaPtSi", "space_group": "P2_13", "share_of_atoms": 0.3, "formation_energy_eV_per_atom": -1.071, "structure_is_from": "the Materials Project"}, {"formula": "MgPt", "space_group": "P4/mmm", "share_of_atoms": 0.2, "formation_energy_eV_per_atom": -0.912, "structure_is_by_analogy": true}], "energy_above_that_mixture_meV_per_atom": 11}, "structure": {"cell": {"a": 4.192, "c": 10.215}, "sites": [["Ca", "2g", 0, 0.5, 0.254], ["Mg", "1a", 0, 0, 0], ["Pt", "1c", 0.5, 0.5, 0.5], ["Pt", "1d", 0, 0, 0.5], ["Pt", "2g", 0, 0.5, 0.8573], ["Si", "1b", 0.5, 0.5, 0], ["Si", "2g", 0, 0.5, 0.6266]], "relaxed_in": "r²SCAN", "before_relaxation": {"source": "a calculated one from the Alexandria database", "space_group": "P-4m2", "cell": {"a": 4.22, "c": 10.286}, "sites": [["Ca", "2g", 0, 0.5, 0.2544], ["Mg", "1a", 0, 0, 0], ["Pt", "1c", 0.5, 0.5, 0.5], ["Pt", "1d", 0, 0, 0.5], ["Pt", "2g", 0, 0.5, 0.8571], ["Si", "1b", 0.5, 0.5, 0], ["Si", "2g", 0, 0.5, 0.6263]]}}, "notes_on_the_results": {"notes": ["The relaxed crystal is itself among the listed phases, one from Alexandria.", "No lower state came from starting with parallel or opposed spins."]}, "run_times": {"relaxation_and_ground_state": ["The learned potential PET-MAD, first guess at the structure, which DFT may not use (10 atoms): 12 s on 4 vCPUs (Intel Xeon).", "Our DFT code, r²SCAN single point, 9 runs (10 atoms): from 13 s (196 k-points, light settings) to 26 s (486 k-points) on 4 vCPUs (AMD EPYC), summing to 2.9 min.", "Our DFT code, r²SCAN single point, 3 runs (20 atoms, spin-polarised, light settings): from 16 s (108 k-points) to 27 s (128 k-points) on 16 vCPUs (AMD EPYC), summing to 61 s.", "Our DFT code, r²SCAN relaxation (10 atoms, 200 k-points, 5 steps): 24 s on 4 vCPUs (AMD EPYC).", "Our DFT code, r²SCAN relaxation (10 atoms, 486 k-points, 4 steps): 11 s on 16 vCPUs (AMD EPYC).", "Our DFT code, r²SCAN single point with band energies (10 atoms, 256 k-points, bands at 126 k-points): 14 s on 16 vCPUs (AMD EPYC).", "Our DFT code, r²SCAN single point with density of states (10 atoms, 147 k-points, 1,176-point k-mesh for the density of states): 22 s on 4 vCPUs (AMD EPYC).", "Our DFT code, r²SCAN+SOC single point with density of states (10 atoms, 147 k-points, 1,176-point k-mesh for the density of states): 35 s on 16 vCPUs (AMD EPYC).", "Together these used 48 vCPU-minutes."]}}